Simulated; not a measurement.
{"formula": "CaH2", "space_group": "Pnma", "property": "Seebeck coefficient against doping and temperature", "of": {"carriers": "holes"}, "method": {"name": "Boltzmann equation at a constant relaxation time, on r²SCAN's bands with spin–orbit coupling", "program": "Our DFT code and BoltzTraP2 26.3.1", "known_error": "In our only tests with gaps over 1 eV in r²SCAN, on three oxides and TiCoSb, whose gaps reach 2.2 eV, it fell short of all 14 measured coefficients, typically by a third."}, "notes": ["BoltzTraP2 interpolated the bands from 470 k-points that symmetry leaves distinct, and misses further points near the edges by about 2 meV.", "Each mass is that of one parabolic band with as many holes and the same conductivity or Seebeck coefficient.", "The values without an axis are for grains of all orientations side by side.", "While one sign of carrier conducts, the coefficient depends on how the relaxation time changes with energy, and not on its length. The second set of values has scattering in proportion to the density of states, which in doped crystals missed measurements by more, nearly always falling short, and sometimes had the wrong sign.", "Doping only moves the Fermi level in the static crystal's bands, which is crude at 10²¹ per cm³. Phonon drag and polarons are left out, and whether the crystal can be so doped or so heated isn't calculated.", "The remaining notes are on the crystal's structure and ground state.", "The gap in r²SCAN is typically 20 to 30% too narrow, by our tests."], "caution": "Some of these results are doubtful; see the notes after them.", "structure": {"cell": {"a": 5.888, "b": 3.555, "c": 6.759}, "sites": [["Ca", "4c", 0.2392, 0.25, 0.1111], ["H", "4c", 0.3557, 0.25, 0.4278], ["H", "4c", 0.4737, 0.25, 0.8238]], "relaxed_in": "r²SCAN", "starting_structure": "a measured one from the Crystallography Open Database"}, "values": {"net_doping_per_cm3": [1e+18, 1e+19, 1e+20, 1e+21], "seebeck_coefficient_microvolt_per_K": {"300 K": [647, 449, 258, 97], "600 K": [737, 539, 342, 155], "900 K": [780, 582, 384, 190]}, "seebeck_coefficient_with_scattering_by_density_of_states_microvolt_per_K": {"300 K": [580, 383, 197, 80], "600 K": [696, 498, 305, 140], "900 K": [754, 556, 360, 176]}, "seebeck_coefficient_by_axis_microvolt_per_K": {"a": {"300 K": [623, 425, 232, 71], "600 K": [710, 512, 315, 136], "900 K": [761, 563, 366, 179]}, "b": {"300 K": [649, 452, 261, 101], "600 K": [739, 541, 344, 156], "900 K": [782, 584, 386, 191]}, "c": {"300 K": [692, 494, 300, 119], "600 K": [767, 568, 370, 171], "900 K": [796, 598, 399, 198]}}, "conductivity_over_relaxation_time_1e18_per_ohm_m_s": {"300 K": [0.016, 0.16, 1.6, 14], "600 K": [0.015, 0.15, 1.4, 14], "900 K": [0.014, 0.14, 1.4, 13]}, "conductivity_over_relaxation_time_by_axis_1e18_per_ohm_m_s": {"a": {"300 K": [0.018, 0.18, 1.7, 12], "600 K": [0.013, 0.13, 1.3, 11], "900 K": [0.011, 0.11, 1.1, 10]}, "b": {"300 K": [0.022, 0.22, 2.1, 20], "600 K": [0.02, 0.2, 2.0, 19], "900 K": [0.019, 0.19, 1.9, 19]}, "c": {"300 K": [0.0083, 0.084, 0.87, 11], "600 K": [0.01, 0.1, 1.0, 11], "900 K": [0.011, 0.11, 1.1, 11]}}, "fermi_level_below_the_valence_band_top_eV": {"300 K": [-0.13, -0.07, 0.0, 0.1], "600 K": [-0.32, -0.2, -0.07, 0.08], "900 K": [-0.52, -0.34, -0.16, 0.05]}, "conductivity_mass_in_electron_masses": {"300 K": [1.8, 1.8, 1.8, 2.0], "600 K": [1.9, 1.9, 2.0, 2.0], "900 K": [2.0, 2.0, 2.0, 2.1]}, "seebeck_mass_in_electron_masses": {"300 K": [3.3, 3.3, 3.4, 3.5], "600 K": [3.3, 3.3, 3.3, 3.2], "900 K": [3.1, 3.1, 3.1, 2.9]}, "highest_power_factor_over_relaxation_time_1e10_W_per_m_K2_s": {"300 K": 15, "600 K": 33, "900 K": 49}, "doping_at_that_power_factor_per_cm3": {"300 K": 5e+20, "600 K": 1e+21, "900 K": 1e+21}, "seebeck_coefficient_at_that_power_factor_microvolt_per_K": {"300 K": 138, "600 K": 158, "900 K": 190}, "gap_of_these_bands_eV": 3.51}, "ground_state": {"method": "r²SCAN", "program": "our DFT code", "energy_above_hull_meV_per_atom": 0, "magnetic_order": "none"}, "notes_on_the_results": {"notes": ["The bands have a gap of 3.51 eV, against a gap of 3.51 eV without spin–orbit coupling.", "Within 0.3 eV of their top, the valence bands have maxima at a point near k = (0.33, 0, 0) (2 valleys). Here k is in the reciprocal axes of the conventional cell. Valleys with a barrier of under 15 meV between them count as one.", "The highest power factor is sought among the dopings of 10¹⁷ to 10²¹ per cm³ that give the coefficient the carriers' own sign, and leave the Fermi level within 0.5 eV of the gap. At 900 K it is still rising at one of those limits.", "The remaining notes are on the crystal's structure and ground state.", "Only estimates put some other structures of this formula higher, so one may still be lower. They rest partly on a stored DFT result in VASP's r²SCAN, shifted by a fit to the scale of our DFT code's r²SCAN, and partly on a structure that a learned potential relaxed, and DFT didn't."]}, "run_times": {"this_property": ["Our DFT code, r²SCAN+SOC single point with band energies, 4 runs (12 atoms, 60 k-points): from 5 s (bands at 10 k-points) to 13 s (bands at 248 k-points) on 16 vCPUs (AMD EPYC), summing to 37 s.", "BoltzTraP2, band interpolation and Boltzmann transport (12 atoms, 9 bands, 470 irreducible k-points): 22 s on 4 vCPUs (Intel Xeon).", "BoltzTraP2, band interpolation and search for valleys (12 atoms, 9 bands, 470 irreducible k-points): 19 s on 4 vCPUs (Intel Xeon).", "Together these used 13 vCPU-minutes."]}}